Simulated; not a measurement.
{"formula": "Ba4FePu3O12", "space_group": "P-1", "property": "Bader charges", "method": {"name": "r²SCAN+U (U = 2.5 eV on Fe and 1 eV on Pu), with Bader's analysis of the density", "program": "our DFT code", "known_error": "In our tests on over 100 crystals, our DFT code's and VASP's mean charges of an element differed by 0.01 e in the median, and by about 0.3 e at most, in perchlorates, where our DFT code's match a calculation with all the electrons."}, "notes": ["Sites are numbered by element in the order of the structure's list, and are given only where an element's atoms differ by 0.05 e or more.", "A Bader charge is not an oxidation state: in a salt it's usually smaller, and in an alloy it also counts how the atoms share the space.", "Our own script averages the atoms' charges, and gives any maximum of the density on a bond between two like atoms of a non-metal or metalloid to those atoms.", "The values leave out spin–orbit coupling.", "The remaining notes are on the crystal's structure and ground state.", "The crystal's structure is within 0.1 Å of space group C2/m.", "In our tests on oxides, the gap in r²SCAN with a U missed measured ones by 0.5 eV on average, and was about as often too wide as too narrow.", "r²SCAN+U can choose the wrong magnetic order, or give one to a crystal that really has none.", "With a U, an order of the d orbitals can distort a crystal far more than it really does."], "caution": "The crystal's structure or ground state is in some doubt; see the notes after the results.", "structure": {"cell": {"a": 7.426, "b": 7.441, "c": 7.451, "alpha": 109.72, "beta": 109.88, "gamma": 108.7}, "sites": [["Ba", "1a", 0, 0, 0], ["Ba", "1e", 0.5, 0.5, 0], ["Ba", "1f", 0.5, 0, 0.5], ["Ba", "1g", 0, 0.5, 0.5], ["Fe", "1b", 0, 0, 0.5], ["Pu", "1c", 0, 0.5, 0], ["Pu", "1d", 0.5, 0, 0], ["Pu", "1h", 0.5, 0.5, 0.5], ["O", "2i", 0.0288, 0.2513, 0.7834], ["O", "2i", 0.237, 0.9679, 0.7085], ["O", "2i", 0.2418, 0.5367, 0.2838], ["O", "2i", 0.2445, 0.2426, 0.5015], ["O", "2i", 0.2505, 0.7434, 0.0016], ["O", "2i", 0.4585, 0.251, 0.2075]], "relaxed_in": "r²SCAN+U (U = 2.5 eV on Fe and 1 eV on Pu)", "starting_structure": "a calculated one from the Alexandria database"}, "values": {"mean_charges_e": {"Ba": 1.58, "Fe": 1.91, "Pu": 2.43, "O": -1.29}, "charges_of_unlike_sites_e": {"Pu1": 2.53, "Pu2": 2.39, "Pu3": 2.37, "O1": -1.26, "O2": -1.33, "O3": -1.27, "O4": -1.33, "O5": -1.28, "O6": -1.31}, "mean_basin_volumes_Å3": {"Ba": 23.5, "Fe": 8.4, "Pu": 14.9, "O": 14.2}}, "ground_state": {"method": "r²SCAN+U", "program": "our DFT code", "energy_above_hull_meV_per_atom": 48, "magnetic_order": "ferrimagnetic", "kind_of_order_is_decided_in_this_method": false}, "notes_on_the_results": {"notes": ["The remaining notes are on the crystal's structure and ground state.", "The crystal's relaxation began in space group Im-3m with 20 atoms in the primitive cell, and didn't keep that symmetry.", "The ground state's moments on plutonium are the spins alone, without the orbital moments that spin–orbit coupling brings. The real moments on plutonium, and their order, may be quite different, or they may vanish.", "The magnetic order is undecided, since the lowest states are too close to rank with confidence."]}, "run_times": {"this_property": ["Our DFT code, r²SCAN+U single point with Bader charges (20 atoms, 5×5×5 k-mesh, spin-polarised): 2.5 min on 16 vCPUs (Intel Xeon)."]}}